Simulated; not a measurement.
{"formula": "C16H26Cl2CoN2O2", "space_group": "P-1", "property": "Bader charges", "method": {"name": "r²SCAN+rVV10, with Bader's analysis of the density", "program": "our DFT code", "known_error": "In our tests on over 100 crystals, our DFT code's and VASP's mean charges of an element differed by 0.01 e in the median, and by about 0.3 e at most, in perchlorates, where our DFT code's match a calculation with all the electrons."}, "notes": ["Sites are numbered by element in the order of the structure's list, and are given only where an element's atoms differ by 0.05 e or more.", "A Bader charge is not an oxidation state: in a salt it's usually smaller, and in an alloy it also counts how the atoms share the space.", "Our own script averages the atoms' charges, and gives any maximum of the density on a bond between two like atoms of a non-metal or metalloid to those atoms.", "The remaining notes are on the crystal's structure and ground state.", "Without a U, the gap in r²SCAN+rVV10 of a compound with moments on an open d shell can be several times too narrow.", "r²SCAN+rVV10 can choose the wrong magnetic order, or give one to a crystal that really has none."], "caution": "The crystal's structure or ground state is in some doubt; see the notes after the results.", "values": {"mean_charges_e": {"N": -1.22, "H": 0.14, "Co": 1.32, "C": 0.08, "O": -1.18, "Cl": -0.73}, "charges_of_unlike_sites_e": {"H1": 0.05, "H2": 0.06, "H3": 0.05, "H4": 0.44, "H5": 0.05, "H6": 0.04, "H7": 0.01, "H8": 0.43, "H9": 0.02, "H10": 0.02, "H11": 0.6, "H12": 0.06, "H13": 0.02, "C1": -0.02, "C2": -0.04, "C3": -0.04, "C4": 0.34, "C5": -0.04, "C6": -0.04, "C7": 0.47, "C8": -0.02}, "mean_basin_volumes_Å3": {"N": 12.6, "H": 5.8, "Co": 9.9, "C": 10.3, "O": 12.9, "Cl": 30.2}}, "structure": {"cell": {"a": 5.732, "b": 6.688, "c": 12.047, "alpha": 87.43, "beta": 82.89, "gamma": 72.53}, "sites": [["N", "2i", 0.2278, 0.7437, 0.0906], ["H", "2i", 0.0214, 0.7562, 0.5311], ["H", "2i", 0.1177, 0.3894, 0.7938], ["H", "2i", 0.0965, 0.7644, 0.7665], ["H", "2i", 0.2033, 0.6139, 0.0581], ["H", "2i", 0.2169, 0.385, 0.587], ["H", "2i", 0.3596, 0.8887, 0.4414], ["H", "2i", 0.3478, 0.5872, 0.825], ["H", "2i", 0.4037, 0.747, 0.0657], ["H", "2i", 0.3605, 0.2603, 0.3004], ["H", "2i", 0.3825, 0.9075, 0.6385], ["H", "2i", 0.4335, 0.8757, 0.8881], ["H", "2i", 0.4623, 0.8775, 0.2359], ["H", "2i", 0.4656, 0.6313, 0.6223], ["Co", "1a", 0, 0, 0], ["C", "2i", 0.0134, 0.3311, 0.741], ["C", "2i", 0.0658, 0.7513, 0.441], ["C", "2i", 0.068, 0.3273, 0.6255], ["C", "2i", 0.1779, 0.7426, 0.209], ["C", "2i", 0.2553, 0.826, 0.3905], ["C", "2i", 0.3128, 0.8212, 0.275], ["C", "2i", 0.2846, 0.7409, 0.7844], ["C", "2i", 0.4535, 0.7567, 0.6799], ["O", "2i", 0.2693, 0.9012, 0.8635], ["Cl", "2i", 0.2311, 0.237, 0.0441]], "relaxed_in": "r²SCAN+rVV10", "starting_structure": "a measured one from the Crystallography Open Database"}, "ground_state": {"method": "r²SCAN+rVV10", "program": "our DFT code", "energy_above_hull_meV_per_atom": 126, "magnetic_order": "ferromagnetic", "kind_of_order_is_decided_in_this_method": false}, "notes_on_the_results": {"notes": ["The remaining notes are on the crystal's structure and ground state.", "Its volume ends 5% smaller than in the measured structure from which it began. The calculation leaves out thermal and zero-point expansion.", "The magnetic order is undecided, since the lowest states are too close to rank with confidence.", "The gap depends on the order: in r²SCAN+rVV10 and on the same k-points, another state, with opposed spins and no net moment, has a gap that is 0.10 eV wider."]}, "run_times": {"this_property": ["Our DFT code, r²SCAN+rVV10 single point with Bader charges (49 atoms, 120 k-points, spin-polarised): 2.0 min on 16 vCPUs (AMD EPYC)."]}}